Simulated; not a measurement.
{"formula": "Tb2O2Te", "space_group": "I4/mmm", "property": "band gap under pressure", "method": {"name": "r²SCAN, from cells of slightly less and more volume with the shape and atoms relaxed, at 0 K", "program": "our DFT code", "known_error": "In our tests of r²SCAN on nine mostly stiff crystals without moments, the gap's dE/d ln V was on average 1.0 eV from the measured one and its dE/dP 7 meV per GPa, though a soft crystal's error per GPa can be many times that; none of those tests used our PAW files with 4f in the core."}, "notes": ["With 4f held in the core, the band edges are those of the other electrons, and the real crystal may have a 4f level between them.", "The slopes leave out spin–orbit coupling, which can change them.", "The remaining notes are on the crystal's structure and ground state.", "Tb is calculated as trivalent, with its 4f electrons held in the core, so their moment and levels are left out. Its PAW file is pslibrary's, regenerated with an added f projector that was set by agreement with VASP.", "Tb's filled 4f level can really lie above the anions' bands, and narrow the gap greatly.", "The gap in r²SCAN is typically 20 to 30% too narrow, by our tests.", "The ground state's values with spin–orbit coupling are our DFT code's without it, plus the changes that VASP finds in r²SCAN, since our DFT code can't add it with our PAW files that hold 4f electrons in the core."], "values": {"gap_slope_with_pressure_meV_per_GPa": 15.2, "gap_slope_with_log_volume_eV": -1.31, "least_direct_gap_slope_with_log_volume_eV": -1.76, "hydrostatic_bulk_modulus_GPa": 85.9}, "structure": {"cell": {"a": 3.932, "c": 12.508}, "sites": [["Tb", "4e", 0, 0, 0.3377], ["O", "4d", 0, 0.5, 0.25], ["Te", "2a", 0, 0, 0]], "relaxed_in": "r²SCAN", "starting_structure": "a measured one from the Crystallography Open Database"}, "ground_state": {"method": "r²SCAN", "program": "our DFT code", "energy_above_hull_meV_per_atom": 0, "band_gap_eV": 1.55, "band_gap_with_spin_orbit_eV": 1.51, "magnetic_order_without_4f_moments": "none"}, "notes_on_the_results": {"notes": ["With 2% less and more volume (steps of 0.02 in ln V), and the shape and atoms relaxed, the pressure changes by +1.79 and −1.64 GPa, which is a bulk modulus of 85.9 GPa. Each 1% of volume changes a by 0.27% and c by 0.46%.", "The r²SCAN gap changes by +27 meV when squeezed and by −25 meV when stretched, so dE/d ln V is −1.31 eV and dE/dP is 15.2 meV per GPa.", "The least direct gap changes by +34 meV when squeezed and by −36 meV when stretched, so its dE/d ln V is −1.76 eV and its dE/dP is 20.5 meV per GPa."]}, "run_times": {"this_property": ["Our DFT code, r²SCAN relaxation in a fixed cell, 5 runs (5 atoms, 400 k-points): from 8 s (2 steps) to 13 s (3 steps) on 4 vCPUs (AMD EPYC), summing to 54 s.", "Our DFT code, r²SCAN single point with band energies, 3 runs (5 atoms, 100 k-points, bands at 51 k-points): 7 s each on 4 vCPUs (AMD EPYC), summing to 21 s.", "Together these used 5.0 vCPU-minutes."]}}